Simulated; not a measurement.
{"formula": "V3Sn", "space_group": "Pm-3n", "property": "relaxed structure and ground state", "method": {"name": "vdW-DF2", "program": "VASP 6.6.1", "in_general": "The crystal is relaxed with density functional theory in VASP, a plane-wave PAW code, using vdW-DF2, a nonlocal van der Waals functional, with spin. DFT starts from a learned potential's guess (PET-MAD or PET-OMat) where that lies near the starting structure, and from the starting structure too where the guess goes far. A few collinear magnetic orders are tried wherever a moment survives, and the relaxation keeps the starting symmetry unless such an order lowers it. All this is at 0 K, for perfectly ordered crystals, without zero-point energy, spin–orbit coupling or a Hubbard U. VASP gives the energies, forces and stresses, and our own optimiser moves the atoms and the cell, with the stress corrected for the finite cutoff."}, "values": {"volume_Å3_per_atom": 16.12, "density_g_per_cm3": 6.99, "formation_energy_eV_per_atom": 0.118, "band_gap_eV": 0.0, "magnetic_order": "none"}, "structure": {"cell": {"a": 5.053}, "sites": [["V", "6c", 0.25, 0, 0.5], ["Sn", "2a", 0, 0, 0]], "relaxed_in": "vdW-DF2", "starting_structure": "a measured one from the Crystallography Open Database", "before_relaxation": {"space_group": "Pm-3n", "cell": {"a": 4.97}, "sites": [["V", "6c", 0.25, 0, 0.5], ["Sn", "2a", 0, 0, 0]]}}, "measured": ["Measured at an unlisted temperature: a = 4.970 Å (Kanematsu, Transactions of the Japan Institute of Metals, 1986; COD 1540204). The relaxed volume is 5.1% larger."], "notes_on_the_results": {"notes": ["Relaxed V₃Sn: space group Pm-3n, 8 atoms in the primitive cell, 16.12 Å³ per atom, 6.99 g/cm³", "Neighbours: V has 10 V (2 at 2.53 and 8 at 3.09 Å) and 4 Sn at 2.82 Å. Sn has 12 V at 2.82 Å [icosahedron].", "Formation energy: 0.118 eV per atom, from bcc V (space group Im-3m) and grey Sn (space group Fd-3m).", "Magnetism: no moments.", "No state is clearly lower than this one, of those found from ten collinear starts.", "Band gap (vdW-DF2): none, so it is a metal. The density of states at the Fermi level, averaged over about 0.1 eV, is 1.84 per eV per atom."]}, "run_times": {"this_calculation": ["VASP, vdW-DF2 single point, 11 runs (8 atoms): from 36 s (256 k-points, light settings) to 5.0 min (256 k-points, spin-polarised, light settings) on 16 vCPUs, summing to 22 min.", "VASP, vdW-DF2 single point, 5 runs (16 atoms, spin-polarised): from 5.5 min (128 k-points, light settings) to 18 min (250 k-points) on 32 vCPUs (AMD EPYC), summing to 56 min.", "The learned potential PET-OMat, finite-difference Hessian to precondition DFT's relaxation (8 atoms): 10 s on 4 vCPUs (AMD EPYC).", "VASP, vdW-DF2 relaxation (8 atoms, 256 k-points, 2 steps): 72 s on 16 vCPUs (AMD EPYC).", "VASP, vdW-DF2 single point with band energies (8 atoms, 500 k-points, bands at 44 k-points): 2.4 min on 16 vCPUs (AMD EPYC).", "Together these used 36 vCPU-hours."]}}